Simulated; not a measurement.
{"material": "SnS₂ on SbI₃", "family": "stacked monolayers of unlike semiconductors", "design": {"first": "SbI3", "second": "SnS2"}, "what": "The band offsets of one monolayer on another. The barrier for an electron is the second sheet's conduction edge less the first's, and for a hole the first's valence edge less the second's. Where a sheet's two faces are of different elements, the one named last faces the other sheet. A polar sheet's free structure may be given either way up. No sheet's stability was tested. Structures are Cartesian, in Å.", "method": "Each free sheet is relaxed in r²SCAN+rVV10 within its structure type, after a rough relaxation in PBEsol. Its band edges against the vacuum are HSE06's, with r²SCAN's shift by spin–orbit coupling. A slightly strained common cell, relaxed in r²SCAN+rVV10, adds the dipole that joining makes. It stands for a twisted or incommensurate stack, on which the spacing and binding depend. The sheets' mixing of states and screening of each other are left out, as are excitons, and an alloy is one ordered cell. All is in VASP, without spin polarisation.", "check_against_measurements": {"summary": "No barrier for electrons was scored against a measurement in this family. Five between dichalcogenides of Mo, W or Pt were missed by 0.07 eV on average (Baranowski 2017, Li 2021, Catanzaro 2023, Zhao 2024, Zhang 2025). The one that was found for another sheet, from MoS₂ into BN, is converted from two measurements for holes that disagree (Xing 2020, Huberich 2026), and the calculation is 1.3 eV under their mean. The barrier for holes failed its check, mostly through doubtful measurements that it missed by up to 2.8 eV, as from WSe₂ into SnS₂ (Zribi 2019). It was 0.4 to 0.5 eV too small into BN from three dichalcogenides (Ulstrup 2019, Sushko 2020, Magorrian 2022), and 0.4 too large from MoSe₂ into PbI₂ (Xiao 2020). From WS₂ into GaS it is 0.97 eV, against 0.58 for stoichiometric GaS and 0.92 for a sulphur-poor film (Lu 2021). The least change below is a guess from those misses. No binding energy was checked.", "properties": {"barrier for electrons": {"bar": "unchecked", "least_change_taken_as_resolved": "0.6 eV"}}, "failed": {"barrier for holes": "an error in a change of 1.12 eV, against a bar of 0.35 and 1.07 for predicting no change, mostly through three doubtful measurements among nine"}}, "first": {"name": "SbI3", "formula": "SbI3", "structure_type": "a honeycomb of octahedra, like BiI₃", "edges_against_the_facing_vacuum_eV": {"r2SCAN": {"valence": -6.303, "conduction": -3.848}, "HSE06": {"valence": -6.57, "conduction": -3.783}, "HSE06_with_spin_orbit_shift": {"valence": -6.431, "conduction": -4.015}}, "edges_in_this_cell's_zone": ["0.33 Å⁻¹ from Γ", "Γ"], "gap_eV": 2.416, "least_direct_gap_eV": 2.592, "vacuum_rise_from_far_to_facing_side_eV": 0.0, "before_relaxing": {"symbols": ["I", "I", "I", "Sb", "I", "I", "Sb", "I"], "cell": [[7.034205, 0.0, 0.0], [-3.517102, 6.0918, 0.0], [0.0, 0.0, 17.204883]], "positions": [[1.172367, 2.0306, 7.0], [2.344735, 0.0, 10.204883], [4.68947, -0.0, 7.0], [0.0, 4.0612, 8.602441], [2.344735, 4.0612, 10.204883], [-2.344735, 4.0612, 7.0], [3.517102, 2.0306, 8.602441], [-1.172367, 2.0306, 10.204883]]}, "relaxed": {"symbols": ["I", "I", "I", "Sb", "I", "I", "Sb", "I"], "cell": [[7.439989, 0.0, 0.0], [-3.719994, 6.443219, 0.0], [0.0, 0.0, 17.555142]], "positions": [[1.267696, 2.195714, 7.0], [2.535392, 0.0, 10.555142], [4.904597, 0.0, 7.0], [0.0, 4.295479, 8.777571], [2.452298, 4.247505, 10.555142], [-2.452298, 4.247505, 7.0], [3.719994, 2.14774, 8.777571], [-1.267696, 2.195714, 10.555142]]}}, "second": {"name": "SnS2", "formula": "SnS2", "structure_type": "octahedra, like CdI₂", "edges_against_the_facing_vacuum_eV": {"r2SCAN": {"valence": -7.094, "conduction": -5.125}, "HSE06": {"valence": -7.396, "conduction": -4.936}, "HSE06_with_spin_orbit_shift": {"valence": -7.391, "conduction": -4.934}}, "edges_in_this_cell's_zone": ["0.28 Å⁻¹ from Γ", "M"], "gap_eV": 2.457, "least_direct_gap_eV": 2.74, "vacuum_rise_from_far_to_facing_side_eV": 0.0, "before_relaxing": {"symbols": ["S", "Sn", "S"], "cell": [[3.4892, 0.0, 0.0], [-1.7446, 3.021736, 0.0], [0.0, 0.0, 16.753491]], "positions": [[-0.0, 2.014491, 7.0], [0.0, 0.0, 8.376745], [1.7446, 1.007245, 9.753491]]}, "relaxed": {"symbols": ["S", "Sn", "S"], "cell": [[3.656027, 0.0, 0.0], [-1.828014, 3.166213, 0.0], [0.0, 0.0, 16.933342]], "positions": [[-0.0, 2.110808, 7.0], [-0.0, 0.0, 8.466671], [1.828014, 1.055404, 9.933342]]}}, "alignment": "type II, with electrons in SnS₂ and holes in SbI₃, 1.54 eV apart", "barriers_from_first_into_second_eV": {"electron": -0.878, "hole": 0.919}, "stack": {"principal_strains": [[0.0115, 0.0115], [-0.0111, -0.0111]], "spacing_A": 3.608, "rigid_binding_meV_per_A2": 10.45, "rise_of_second_sheet_by_the_dipole_eV": 0.04, "before_relaxing": {"symbols": ["I", "I", "I", "Sb", "I", "I", "Sb", "I", "I", "I", "I", "Sb", "I", "I", "Sb", "I", "I", "I", "I", "Sb", "I", "I", "Sb", "I", "S", "Sn", "S", "S", "Sn", "S", "S", "Sn", "S", "S", "Sn", "S", "S", "Sn", "S", "S", "Sn", "S", "S", "Sn", "S", "S", "Sn", "S", "S", "Sn", "S", "S", "Sn", "S", "S", "Sn", "S", "S", "Sn", "S", "S", "Sn", "S"], "cell": [[13.035053, 0.0, 0.0], [-6.517526, 11.288689, 0.0], [0.0, 0.0, 24.025484]], "positions": [[2.221037, 6.243477, 7.0], [0.0, 4.96116, 10.555142], [0.0, 2.564632, 7.0], [4.345018, 7.525793, 8.777571], [4.296491, 5.045213, 10.555142], [4.296491, 10.006372, 7.0], [2.17251, 3.762897, 8.777571], [2.221037, 8.808109, 10.555142], [-4.296489, 10.006373, 7.0], [6.517527, 8.724057, 10.555142], [6.517527, 6.327528, 7.0], [4.345017, 0.0, 8.777571], [-2.221036, 8.808109, 10.555142], [4.29649, 2.48058, 7.0], [-4.345017, 7.525793, 8.777571], [2.221037, 1.282316, 10.555142], [8.738563, 2.48058, 7.0], [6.517527, 1.198264, 10.555142], [1e-06, 10.090424, 7.0], [-2.172509, 3.762897, 8.777571], [10.814017, 1.282317, 10.555142], [-2.221036, 6.243476, 7.0], [8.690036, 1e-06, 8.777571], [8.738564, 5.045212, 10.555142], [9.334268, 1.327815, 17.025484], [10.838313, 2.775082, 15.558813], [8.83292, 3.35399, 14.092142], [6.827527, 3.932897, 17.025484], [8.331572, 5.380164, 15.558813], [6.326179, 5.959072, 14.092142], [5.824831, 0.459454, 17.025484], [7.328875, 1.906721, 15.558813], [5.323482, 2.485629, 14.092142], [4.320786, 6.537979, 17.025484], [5.824831, 7.985246, 15.558813], [3.819438, 8.564154, 14.092142], [3.31809, 3.064536, 17.025484], [4.822134, 4.511803, 15.558813], [2.816741, 5.090711, 14.092142], [-4.202133, 10.879782, 17.025484], [3.819438, 1.038361, 15.558813], [1.814045, 1.617268, 14.092142], [1.814046, 9.143061, 17.025484], [3.31809, 10.590328, 15.558813], [1.312697, 11.169236, 14.092142], [0.811349, 5.669618, 17.025484], [2.315393, 7.116885, 15.558813], [0.31, 7.695793, 14.092142], [-0.191348, 2.196176, 17.025484], [1.312697, 3.643443, 15.558813], [-0.692696, 4.22235, 14.092142], [5.323483, 10.011422, 17.025484], [0.31, 0.17, 15.558813], [11.33966, 0.748908, 14.092142], [-1.695392, 8.2747, 17.025484], [-0.191347, 9.721967, 15.558813], [-2.19674, 10.300875, 14.092142], [10.336965, 4.801258, 17.025484], [-1.194044, 6.248525, 15.558813], [-3.199437, 6.827432, 14.092142], [7.830224, 7.40634, 17.025484], [-3.700785, 8.853607, 15.558813], [7.328875, 9.432514, 14.092142]]}, "relaxed": {"symbols": ["I", "I", "I", "Sb", "I", "I", "Sb", "I", "I", "I", "I", "Sb", "I", "I", "Sb", "I", "I", "I", "I", "Sb", "I", "I", "Sb", "I", "S", "Sn", "S", "S", "Sn", "S", "S", "Sn", "S", "S", "Sn", "S", "S", "Sn", "S", "S", "Sn", "S", "S", "Sn", "S", "S", "Sn", "S", "S", "Sn", "S", "S", "Sn", "S", "S", "Sn", "S", "S", "Sn", "S", "S", "Sn", "S"], "cell": [[13.035053, 0.0, 0.0], [-6.517526, 11.288689, 0.0], [0.0, 0.0, 24.103909]], "positions": [[2.232827, 6.231247, 7.000707], [0.011031, 4.952129, 10.515004], [-0.001386, 2.581551, 7.002938], [4.349377, 7.527216, 8.764462], [4.290806, 5.052669, 10.524417], [4.282702, 9.996973, 7.002705], [2.174188, 3.769956, 8.759237], [2.227549, 8.820012, 10.528436], [-4.281399, 9.998872, 7.002147], [6.506576, 8.701455, 10.524959], [6.515764, 6.343558, 7.002518], [4.342442, 0.001073, 8.760793], [-2.237332, 8.807856, 10.52818], [4.284269, 2.469945, 7.001274], [-4.340365, 7.521304, 8.763749], [2.243909, 1.282222, 10.510181], [8.753704, 2.474901, 7.002755], [6.51735, 1.181899, 10.530935], [0.003683, 10.105564, 7.0], [-2.174191, 3.759786, 8.761037], [10.794846, 1.299147, 10.517874], [-2.237552, 6.238791, 7.001504], [8.683559, -0.003027, 8.762661], [8.751006, 5.055365, 10.531813], [9.332761, 1.327424, 17.093374], [10.838329, 2.773905, 15.618545], [8.832386, 3.349048, 14.128261], [6.825576, 3.932082, 17.092273], [8.33104, 5.378409, 15.609235], [6.32779, 5.960181, 14.123289], [5.827037, 0.459062, 17.092665], [7.328128, 1.906316, 15.609607], [5.320595, 2.490501, 14.125979], [4.318305, 6.53714, 17.093157], [5.824651, 7.985647, 15.612893], [3.827018, 8.562453, 14.129854], [3.322549, 3.064489, 17.095839], [4.821498, 4.513031, 15.609638], [2.807253, 5.088155, 14.132363], [-4.197989, 10.880996, 17.099385], [3.819958, 1.039187, 15.614403], [1.805274, 1.620962, 14.146117], [1.816816, 9.14053, 17.092374], [3.319102, 10.589851, 15.613848], [1.318183, 11.167295, 14.12578], [0.808951, 5.673066, 17.095889], [2.315184, 7.117156, 15.60964], [0.306471, 7.69388, 14.122453], [-0.192947, 2.195182, 17.103909], [1.311305, 3.644927, 15.622897], [-0.699704, 4.216541, 14.139935], [5.320911, 10.010223, 17.099431], [0.311467, 0.169586, 15.626004], [11.347836, 0.74331, 14.141964], [-1.691359, 8.276666, 17.093478], [-0.189463, 9.722176, 15.60841], [-2.196728, 10.311054, 14.130372], [-2.702192, 4.800726, 17.096439], [-1.196508, 6.248427, 15.613267], [-3.199241, 6.831946, 14.127592], [7.830541, 7.404081, 17.092128], [-3.698941, 8.854872, 15.614182], [7.335573, 9.439731, 14.136838]]}}, "run_times": ["r²SCAN+rVV10 relaxation of a free sheet in VASP, on 5×5 k-points (8 atoms): 1,264 s on 16 vCPUs (Intel Xeon).", "r²SCAN and HSE06 bands of a free sheet in VASP, on 6×6 k-points (8 atoms): 118 s on 60 vCPUs (AMD EPYC).", "r²SCAN bands of a free sheet with spin–orbit coupling in VASP, on 6×6 k-points (8 atoms): 300 s on 60 vCPUs (Intel Xeon).", "r²SCAN+rVV10 relaxation of a free sheet in VASP, on 9×9 k-points (3 atoms): 256 s on 16 vCPUs (AMD EPYC).", "r²SCAN and HSE06 bands of a free sheet in VASP, on 18×18 k-points (3 atoms): 174 s on 16 vCPUs (Intel Xeon).", "r²SCAN bands of a free sheet with spin–orbit coupling in VASP, on 36×36 k-points (3 atoms): 240 s on 16 vCPUs (Intel Xeon).", "r²SCAN+rVV10 search for the stack's spacing in VASP, on 2×2 k-points (63 atoms): 2,167 s on 60 vCPUs (AMD EPYC).", "r²SCAN+rVV10 relaxation of the stack in VASP, on 2×2 k-points (63 atoms): 1,506 s on 60 vCPUs (AMD EPYC).", "r²SCAN+rVV10 energy and dipole of the stack in VASP, on 2×2 k-points (63 atoms): 610 s on 60 vCPUs (AMD EPYC).", "r²SCAN+rVV10 energy and dipole of the stack's lower sheet in VASP, on 2×2 k-points (24 atoms): 194 s on 60 vCPUs (AMD EPYC).", "r²SCAN+rVV10 energy and dipole of the stack's upper sheet in VASP, on 2×2 k-points (39 atoms): 552 s on 60 vCPUs (Intel Xeon)."]}